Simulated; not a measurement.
{"formula": "TlO(OH)", "space_group": "Pmn2_1", "property": "spin–orbit splittings at the band edges", "method": {"name": "r²SCAN with spin–orbit coupling", "program": "dft", "known_error": "In our tests on 11 semiconductors with no atom heavier than tellurium, r²SCAN's split-off energies were typically 5% under the measured ones (in Carrier and Wei, arXiv:cond-mat/0403409), while its gaps are usually too narrow, and its spin splittings have had only one test against measurement (Sakano et al., arXiv:1205.3005)."}, "notes": ["The bands, and so the gap, were made self-consistent with spin–orbit coupling, with no atom moved.", "Coordinates of k are in the reciprocal axes of the conventional cell."], "caution": "Some of these results are doubtful; see the notes after them.", "structure": {"cell": {"a": 3.448, "b": 4.735, "c": 5.537}, "sites": [["Tl", "2a", 0, 0.2215, 0], ["O", "2a", 0, 0.0297, 0.3699], ["O", "2a", 0, 0.4855, 0.6372], ["H", "2a", 0, 0.316, 0.5261]], "relaxed_in": "r²SCAN", "starting_structure": "a calculated one, made by putting other elements into a structure from the Materials Project or the Crystallography Open Database and relaxing it with the learned potential PET-OMat"}, "values": {"r²SCAN_gap_without_the_coupling_eV": 0.42, "r²SCAN_gap_with_the_coupling_eV": 0.39, "valence_top_at": "near k = (0, 0.12, 0)", "conduction_bottom_at": "Γ", "valence_spin_splitting_meV": 23, "conduction_spin_splitting_meV": 0, "conduction_spin_splitting_coefficient_α_eV_Å": 0.16}, "ground_state": {"method": "r²SCAN", "program": "dft", "energy_above_hull_meV_per_atom": 0, "magnetic_order": "none"}, "notes_on_the_results": {"notes": ["r²SCAN's gap with the coupling, 0.39 eV, is well under HSE06's with spin–orbit coupling, 1.14, which can make the spin splittings many times too large.", "Without the coupling, neither edge is a threefold level that lies clear of the other bands, so no split-off energy is given.", "Spins at the valence edge: the band's two branches lie 23 meV apart. The edge lies 0.166 Å⁻¹ from Γ, where time reversal makes them meet, and 47 meV higher than the band there. That is more than the splitting, so the edge has been moved by something else, and no linear coefficient describes it. Close to Γ the band's branches part by 2αk, with α of 0.56 eV Å along [1 0 0] and next to nothing across it, which doesn't count as the edge's.", "Spins at the conduction edge: the band's two branches lie within 1 meV of each other. Near Γ they part by 2αk, with a linear coefficient α of 0.16 eV Å along [1 0 0] and next to nothing across it. The spins keep mostly to one axis, along [0 1 0]. Their component along it makes up 94% of their squared length, with each direction of k weighted by its splitting squared. Rashba's pattern makes up 74% of the spins' squared length, with the same weights.", "The remaining notes are on the crystal's structure and ground state.", "In r²SCAN, a gap as narrow as this crystal's is often half the real one, or less."]}, "run_times": {"this_property": ["r²SCAN+SOC single point with band energies (8 atoms, 160 k-points, with a search for the band edges over many further k-points): 10 s on 16 vCPUs (Intel Xeon)."]}}